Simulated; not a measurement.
{"formula": "Pd5Pt2", "space_group": "C2/m", "property": "magnetic ground state among collinear orders", "method": {"name": "r²SCAN", "program": "dft", "known_error": "On metals with no moment on V to Ni or in an f shell in our tests, it told rightly whether a magnet has a net moment or is an antiferromagnet in 4 of 7, gave moments to 7 of 18 that have no magnetic order, and made weak magnets' moments several times too large. Its competing phases and elements may have used one too. Put on one zero, their energies agreed within 0.13 meV per atom in nine of ten, but about one magnetic run in fifty ended in another state."}, "notes": ["The moments are spins alone, and a site's is that within a sphere whose radius is about 0.4 of its atom's shortest bond.", "A label such as Pd1 counts that element's sites, in the structure's order.", "The values with spin–orbit coupling rest on a further run, with no atom moved and the spins started along c. All the others leave it out.", "The magnetic orders were compared without spin–orbit coupling, which is strong on Pt, and can change which is lowest."], "caution": "Some of these results are doubtful; see the notes after them.", "values": {"magnetic_order": "ferromagnetic", "kind_of_order_is_decided_in_this_method": true, "net_moment_μB_per_formula_unit": 2.88, "magnetisation_T": 0.32, "site_moments_μB": {"Pd1": 0.39, "Pd2": 0.4, "Pd3": 0.4, "Pt": 0.5}, "spin_polarisation_at_fermi_level_percent": -43, "with_spin_orbit": {"sizes_of_spin_moments_μB": {"Pd": 0.16, "Pt": 0.19}, "net_spin_moment_μB_per_formula_unit": 1.13}, "without_it_on_the_same_k_points": {"sizes_of_spin_moments_μB": {"Pd": 0.38, "Pt": 0.48}, "net_spin_moment_μB_per_formula_unit": 2.75}, "list_of_orders": [{"order": "parallel spins", "energy_meV_per_magnetic_atom": 0}, {"order": "no moments", "energy_meV_per_magnetic_atom": 4.2}]}, "structure": {"cell": {"a": 8.772, "b": 3.915, "c": 6.194, "beta": 98.08}, "sites": [["Pd", "2a", 0, 0, 0], ["Pd", "4i", 0.144, 0, 0.4278], ["Pd", "4i", 0.4295, 0, 0.2861], ["Pt", "4i", 0.2847, 0, 0.858]], "relaxed_in": "r²SCAN", "starting_structure": "a calculated one from the Alexandria database"}, "ground_state": {"method": "r²SCAN", "program": "dft", "energy_above_hull_meV_per_atom": 8}, "notes_on_the_results": {"notes": ["By their coarse meshes of k-points, the list's energies can be several meV off.", "The polarisation is averaged over about 0.1 eV, and is negative since it favours the minority spin.", "DFT often gives a metal weak moments that the real one lacks, so this one's may not be real.", "This is the lowest state found from 45 collinear starts. The list's distances and energies, per Pd or Pt atom, are from rougher runs with fewer k-points, on the structure relaxed from parallel spins. With the two compared states relaxed and with the full k-points, the best other state lies 5.1 meV per Pd or Pt atom higher."]}}